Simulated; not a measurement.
{"title": "The residual resistivity of TiSi2 (C54) with Ge on sites of Si, 11.9 for each 100 of all its sites, which is 18% of its Si sites", "composition, at.%": {"Ti": 33.3, "Si": 54.8, "Ge": 11.9}, "the perfect crystal": "TiSi2 (C54), Fddd (70)", "series": ["The residual resistivity of TiSi2 (C54) with Ge on sites of Si", "The residual resistivity of TiSi2 (C54) with defects, about 12 for each 100 of all the crystal's sites", "The residual resistivity of silicides with Ge on sites of Si, about 12 for each 100 of all the crystal's sites"], "method": "The Kubo–Greenwood formula, summed by our own script on the levels and velocities of plane-wave PAW DFT in VASP 6.6.1, in r²SCAN, PBEsol and LDA, all on structures that PBEsol relaxed at 400 eV on 2×2×2 k-points. Each method has one self-consistent run on each cell, on 8 other inequivalent k-points, at 400 eV, with a Gaussian smearing of 0.1 eV and the PBE PAW datasets Si, Ti_pv and Ge. The runs have no spin, and no moments were tried. A periodic cell conducts perfectly by itself, so each one's conductivity, as a mean over directions, was summed with an added scattering rate η of 0.1 to 0.5 eV (a Lorentzian's half width), and fitted to 1/(ρ + aη) + cη. The result is the cells' mean ρ, and the extrapolation is our own. The atoms are at rest, so it leaves out phonons, as well as grain boundaries, surfaces, spin–orbit coupling and localisation beyond the cell.", "structures found by": "Three supercells of different shapes each had 70 Ti and 140 Si sites. In each, 25 random Si atoms were replaced by Ge. Each cell was shaken and relaxed on the learned potential PET-MAD, and PBEsol then relaxed its atoms and its cell. The disorder is frozen in, and wasn't annealed. We didn't calculate whether the crystal would hold so much, or would hold it in this form, so a real film may instead have other defects, clusters or a second phase.", "our tests": "We compared about 680 of our results with about 3 defects for each 100 sites, in PBEsol, with the dilute limit by another method and program, which they needn't match exactly. In hosts with ample carriers, about 530 defects with no spin gave a median of 0.99 times that limit, with four fifths between 0.78 and 1.22 times, and all between 0.3 and 2.5. Another 70 weak scatterers, whose limit is under 5 µΩ·cm, gave 0.8 to 2.3 times, and 34 that were run with spin 0.2 to 1.9. In semimetals and other hosts with few carriers, 46 gave 0.1 to 3.3 times. That leaves out the cases that we call unresolved and ten whose guests lay in another place, and no larger amount was compared. The functionals share these errors, so their spread is no bound on them.", "lab check": "This method narrowly passed its lab check on crystals. r²SCAN (or PBEsol, for three with moments) was off by a factor of 1.32 on average, where our limit for passing is 1.35, against the measured residual resistivities of 21 crystals with 2 to 26% of vacancies or solutes. It gave 0.6 to 1.3 times the measured value, but 3.5 times for one nitride whose perfect crystal is unstable. It put in the right order all ten pairs that differ only in amount, and whose measured values differ by over 20%. None had interstitials or exchanged atoms, and none was of NiAl, TiN, Ru, Mo, Rh or Ir.", "doubts": ["The perfect crystal should give zero, but gives 1.1 µΩ·cm in r²SCAN, 1.4 µΩ·cm in PBEsol and 1.4 µΩ·cm in LDA, as the fit can take low transitions between a crystal's own bands for scattering. This value may be too high by about as much.", "Some of these results are doubtful; see the notes after them."], "the methods' range, as % of their mean": 2, "each element's rough share of the states at the Fermi level within the atoms' spheres, in r²SCAN, %": {"Ti": 81, "Si": 14, "Ge": 5}, "the first cell": {"vectors, Å": [[-4.799, -12.362, 4.266], [4.807, 4.128, 12.83], [-12.011, 8.249, 4.276]], "atoms, Å": [["Si", -15.61, -3.4, 10.67], ["Si", -3.63, -8.96, 6.42], ["Si", -14.42, -2.76, 12.81], ["Si", -2.42, -5.47, 8.56], ["Si", -3.61, -3.42, 6.4], ["Si", -3.63, -0.73, 6.41], ["Si", -2.44, -2.76, 8.51], ["Si", -2.4, 2.77, 8.56], ["Si", -1.22, 3.43, 6.43], ["Si", 0.02, 1.37, 8.58], ["Si", -4.8, -5.5, 12.83], ["Si", -3.63, -4.81, 10.7], ["Si", -2.36, -6.87, 12.87], ["Si", -2.37, -1.32, 12.81], ["Si", -1.17, -0.68, 10.68], ["Si", -0.01, -2.77, 12.85], ["Si", 0.02, 2.79, 12.82], ["Si", 1.19, 0.74, 10.69], ["Si", 1.21, 3.44, 10.7], ["Si", 2.38, 1.38, 12.82], ["Si", -2.36, -5.47, 17.06], ["Si", -1.19, -7.52, 14.98], ["Si", -1.18, -4.82, 14.96], ["Si", -4.8, -10.98, 4.27], ["Si", -4.85, -5.49, 4.31], ["Si", 1.18, -3.43, 14.95], ["Si", -2.44, -6.88, 4.23], ["Si", -2.42, -1.35, 4.28], ["Si", -1.19, -3.39, 2.13], ["Si", -1.24, -0.69, 2.17], ["Si", -12.04, 5.49, 8.52], ["Si", -4.81, -9.59, 8.55], ["Si", -6.0, 0.67, 6.41], ["Si", -4.81, 1.34, 8.52], ["Si", -3.57, 4.83, 6.42], ["Si", -2.37, 5.46, 8.56], ["Si", -7.22, -1.32, 12.83], ["Si", -6.0, -3.39, 10.65], ["Si", -6.0, -0.74, 10.69], ["Si", -4.79, 2.79, 12.83], ["Si", -3.59, 3.46, 10.69], ["Si", -2.37, 1.38, 12.85], ["Si", -2.39, 6.91, 12.83], ["Si", -1.19, 4.85, 10.7], ["Si", -6.0, -4.83, 14.96], ["Si", 0.0, 5.49, 12.83], ["Si", -4.8, -1.35, 17.09], ["Si", -3.57, -3.42, 15.0], ["Si", -3.57, -0.73, 14.95], ["Si", -2.4, -2.77, 17.11], ["Si", -1.22, 0.74, 14.97], ["Si", -1.15, 3.42, 14.93], ["Si", -4.79, -2.79, 4.28], ["Si", -4.79, 2.75, 4.26], ["Si", -3.61, 0.69, 2.13], ["Si", -2.43, 1.36, 4.23], ["Si", -7.17, -5.49, 8.5], ["Si", -5.98, -7.51, 6.41], ["Si", -6.01, -4.81, 6.41], ["Si", -4.82, -6.88, 8.52], ["Si", -4.81, -1.35, 8.55], ["Si", -8.4, 4.84, 6.44], ["Si", -13.2, -4.82, 10.67], ["Si", -7.22, 5.49, 8.55], ["Si", -12.01, -1.34, 12.82], ["Si", -10.82, -3.39, 10.67], ["Si", -10.81, -0.74, 10.69], ["Si", -9.6, -2.74, 12.81], ["Si", -9.61, 2.78, 12.83], ["Si", -8.42, 3.45, 10.72], ["Si", -7.2, 1.39, 12.82], ["Si", -7.17, 6.85, 12.79], ["Si", -6.0, 4.84, 10.68], ["Si", -6.03, 7.57, 10.72], ["Si", -4.81, 5.49, 12.8], ["Si", -9.58, -1.33, 17.08], ["Si", -8.4, -3.41, 14.95], ["Si", -8.4, -0.74, 14.96], ["Si", -7.2, -2.77, 17.09], ["Si", -7.17, 2.76, 17.07], ["Si", -6.01, 3.44, 14.96], ["Si", -4.78, 1.34, 17.13], ["Si", -9.61, 2.75, 4.27], ["Si", -3.59, 7.57, 14.97], ["Si", -7.17, 1.4, 4.31], ["Si", -11.97, -5.44, 8.53], ["Si", -10.82, -7.5, 6.4], ["Si", -10.79, -4.83, 6.39], ["Si", -9.6, -6.89, 8.54], ["Si", -9.61, -1.36, 8.55], ["Si", -8.4, -3.41, 6.41], ["Si", -8.44, -0.7, 6.44], ["Si", -7.21, -2.77, 8.54], ["Si", -1.23, -4.82, 6.43], ["Si", -12.02, 1.38, 12.83], ["Si", -0.03, -1.36, 8.57], ["Si", -9.58, 5.49, 12.86], ["Si", 2.38, 2.81, 8.56], ["Si", -8.42, 8.97, 10.66], ["Si", -13.2, -0.73, 14.97], ["Si", 0.01, -5.46, 12.82], ["Si", -10.79, 3.44, 14.95], ["Si", -9.57, 1.37, 17.14], ["Si", -8.39, 4.81, 14.96], ["Si", -7.18, 5.46, 17.1], ["Si", -5.97, 8.97, 14.97], ["Si", -10.77, -0.68, 19.21], ["Si", -14.44, -1.34, 8.58], ["Si", -8.39, 0.69, 19.25], ["Si", -12.01, -2.76, 8.54], ["Si", -12.02, 2.79, 8.56], ["Si", -10.8, 0.73, 6.4], ["Si", -10.81, 3.42, 6.42], ["Si", -9.67, 1.35, 8.51], ["Si", -9.57, 6.89, 8.51], ["Ti", -1.2, -6.18, 10.69], ["Ti", -2.4, -8.25, 8.55], ["Ti", -1.19, 2.09, 10.7], ["Ti", -2.4, -0.01, 8.55], ["Ti", -3.6, -6.17, 14.96], ["Ti", -0.01, 4.12, 8.57], ["Ti", -1.21, -2.06, 14.97], ["Ti", -2.4, -4.12, 12.84], ["Ti", -3.61, -2.04, 2.14], ["Ti", -0.01, 0.02, 12.82], ["Ti", -5.99, -10.3, 6.4], ["Ti", 2.39, 4.14, 12.83], ["Ti", -3.61, -6.17, 6.41], ["Ti", -4.81, -8.24, 4.27], ["Ti", -1.22, -2.07, 6.41], ["Ti", -2.4, -4.11, 4.29], ["Ti", 1.21, 2.07, 6.42], ["Ti", 0.0, 0.0, 4.24], ["Ti", -3.58, 6.19, 10.7], ["Ti", -4.78, 4.11, 8.56], ["Ti", -6.01, -2.07, 14.97], ["Ti", -7.19, -4.11, 12.83], ["Ti", -3.6, 2.06, 14.96], ["Ti", -4.8, 0.02, 12.82], ["Ti", -1.2, 6.2, 14.97], ["Ti", -2.39, 4.13, 12.81], ["Ti", -8.41, -6.16, 6.4], ["Ti", -4.81, -4.11, 17.08], ["Ti", -6.0, -2.07, 6.42], ["Ti", -7.21, -4.14, 4.27], ["Ti", -3.6, 2.06, 6.4], ["Ti", -4.79, 0.01, 4.27], ["Ti", -6.0, -6.17, 10.68], ["Ti", -7.19, -8.23, 8.55], ["Ti", -3.6, -2.05, 10.67], ["Ti", -4.8, -4.12, 8.54], ["Ti", -10.8, -2.06, 14.94], ["Ti", -12.01, -4.1, 12.82], ["Ti", -8.41, 2.07, 14.96], ["Ti", -9.61, 0.01, 12.82], ["Ti", -6.0, 6.19, 14.96], ["Ti", -7.2, 4.13, 12.83], ["Ti", -8.39, -2.04, 19.22], ["Ti", -4.79, 8.25, 12.83], ["Ti", -10.8, -2.06, 6.41], ["Ti", -7.21, 0.0, 17.11], ["Ti", -8.42, 2.06, 6.4], ["Ti", -4.81, 4.12, 17.12], ["Ti", -6.02, 6.2, 6.4], ["Ti", -7.2, 4.13, 4.26], ["Ti", -8.4, -2.05, 10.68], ["Ti", -9.61, -4.11, 8.52], ["Ti", -5.98, 2.08, 10.7], ["Ti", -7.2, -0.03, 8.53], ["Ti", 1.19, -2.05, 10.68], ["Ti", 0.0, -4.12, 8.55], ["Ti", -8.42, 10.34, 14.97], ["Ti", -9.62, 8.26, 12.82], ["Ti", -10.81, 2.07, 19.24], ["Ti", -12.02, 0.03, 17.12], ["Ti", -13.19, 2.08, 6.42], ["Ti", -9.61, 4.11, 17.09], ["Ti", -10.81, 6.19, 6.44], ["Ti", -7.19, 8.24, 17.11], ["Ti", -13.21, -2.07, 10.68], ["Ti", -14.4, -4.09, 8.54], ["Ti", -10.81, 2.06, 10.69], ["Ti", -11.99, 0.01, 8.54], ["Ti", -8.39, 6.19, 10.69], ["Ti", -9.61, 4.13, 8.54], ["Ge", -1.22, 0.72, 6.4], ["Ge", -3.6, -7.53, 10.7], ["Ge", -1.22, -3.42, 10.68], ["Ge", 1.17, -0.67, 15.0], ["Ge", -5.98, 3.44, 6.39], ["Ge", -9.62, -5.49, 12.85], ["Ge", -8.38, -4.8, 10.65], ["Ge", -4.79, -2.75, 12.83], ["Ge", -3.59, 0.71, 10.69], ["Ge", -7.2, -1.35, 4.27], ["Ge", -8.39, -8.92, 6.39], ["Ge", -8.41, 0.7, 10.67], ["Ge", -6.0, 0.7, 14.97], ["Ge", -3.59, 4.83, 14.97], ["Ge", -7.23, 2.74, 8.58], ["Ge", -13.22, 0.7, 10.67], ["Ge", -10.82, 4.81, 10.69], ["Ge", -10.8, 7.56, 10.67], ["Ge", -7.2, 9.62, 12.83], ["Ge", -10.8, 0.7, 14.98], ["Ge", -9.6, 6.87, 17.1], ["Ge", -8.37, 7.58, 14.93], ["Ge", -7.22, 11.04, 17.11], ["Ge", -9.58, 5.49, 4.29], ["Ge", -13.21, -0.7, 6.41]]}, "notes_on_the_results": {"doubts": ["In r²SCAN, PBEsol and LDA the cells differ so much that the value is over 15% unsure.", "In r²SCAN, PBEsol and LDA a higher range of η moves the value by over 20%."]}, "run_times": ["relaxations with the learned potential PET-MAD, and not DFT, 4 runs (210 atoms): 20 to 69 s each on 4 vCPUs (AMD EPYC, Intel Xeon).", "PBEsol relaxation, in VASP, 4 runs (210 atoms): 601 to 1,269 s each on 32 vCPUs (Intel Xeon).", "r²SCAN single point with optical matrix elements, in VASP, 6 runs (210 atoms): 2,737 to 3,193 s each on 32 vCPUs (AMD EPYC).", "PBEsol single point with optical matrix elements, in VASP, 6 runs (210 atoms): 1,251 to 3,245 s each on 32 vCPUs (AMD EPYC).", "LDA single point with optical matrix elements, in VASP, 6 runs (210 atoms): 875 to 2,684 s each on 32 vCPUs (AMD EPYC, Intel Xeon)."]}